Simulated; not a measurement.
{"formula": "Ti12PtSn3", "space_group": "Pmmm", "property": "electric field gradients and quadrupole couplings", "method": {"name": "r²SCAN", "program": "dft", "known_error": "These runs use the DFT code's usual PAW data, as the ground state did."}, "notes": ["The gradients are for atoms at rest. Vzz is the tensor's principal value of largest size. A coupling is the size of eQVzz/h, for the isotope's tabulated quadrupole moment Q (Stone, IAEA, INDC(NDS)-0833, 2021). A site's number counts its element's sites in the structure's order.", "Spin–orbit coupling is left out, which can move the gradients at and beside Pt and Sn. In our tests it moved some heavy elements' by next to nothing, and Bi's in Bi₂Se₃ by over half.", "We haven't compared a gradient at Pt with measurement, so the known error doesn't cover it.", "The remaining notes are on the crystal's structure and ground state.", "r²SCAN can give a metal moments that are too large, or that the real one lacks, and can choose the wrong order."], "caution": "Some of these results are doubtful; see the notes after them.", "structure": {"cell": {"a": 5.189, "b": 5.188, "c": 10.352}, "sites": [["Ti", "2i", 0.2604, 0, 0], ["Ti", "2j", 0.2517, 0, 0.5], ["Ti", "2r", 0, 0.5, 0.1174], ["Ti", "2r", 0, 0.5, 0.3723], ["Ti", "4v", 0.5, 0.2552, 0.239], ["Pt", "1f", 0.5, 0.5, 0], ["Sn", "1h", 0.5, 0.5, 0.5], ["Sn", "2q", 0, 0, 0.2488]], "relaxed_in": "r²SCAN", "starting_structure": "a calculated one from the Alexandria database"}, "values": {"sites": {"Ti1": {"Vzz_1e21_V_per_m2": -2.15, "asymmetry": 0.1, "isotope": "49Ti", "quadrupole_coupling_size_MHz": 12.8, "highest_NQR_line_MHz": 2.74}, "Ti2": {"Vzz_1e21_V_per_m2": 2.25, "asymmetry": 0.19, "isotope": "49Ti", "quadrupole_coupling_size_MHz": 13.4, "highest_NQR_line_MHz": 2.87}, "Ti3": {"Vzz_1e21_V_per_m2": -3.33, "asymmetry": 0.96, "isotope": "49Ti", "quadrupole_coupling_size_MHz": 19.9, "highest_NQR_line_MHz": 3.83}, "Ti4": {"Vzz_1e21_V_per_m2": 0.51, "asymmetry": 0.3, "isotope": "49Ti", "quadrupole_coupling_size_MHz": 3.08, "highest_NQR_line_MHz": 0.653}, "Ti5": {"Vzz_1e21_V_per_m2": -1.98, "asymmetry": 0.43, "isotope": "49Ti", "quadrupole_coupling_size_MHz": 11.8, "highest_NQR_line_MHz": 2.48}, "Pt": {"Vzz_1e21_V_per_m2": -2.16, "asymmetry": 0.25, "Vzz_axis": "along b"}, "Sn1": {"Vzz_1e21_V_per_m2": 3.93, "asymmetry": 0.04}, "Sn2": {"Vzz_1e21_V_per_m2": 0.27, "asymmetry": 1.0}}}, "ground_state": {"method": "r²SCAN", "program": "dft", "energy_above_hull_meV_per_atom": 10, "magnetic_order": "ferrimagnetic"}, "notes_on_the_results": {"notes": ["By Löwdin's projections in the DFT code, Pt's d orbitals hold 8.84 electrons, and dxy + dx²−y² − (dxz + dyz)/2 − dz² is −0.01, with z along the axis of Vzz. These counts move charge from anions to cations, so they compare only between sites with like neighbours, and to about 0.03 electron. A positive imbalance makes Vzz more positive, but uneven p orbitals, which aren't counted, often outweigh it.", "The gradient at Pt is what is left of large parts that cancel.", "At Ti1, Ti2, Ti3, Ti4, Ti5, Sn1 and Sn2, a coarser mesh of k-points may change the gradient by up to a quarter, or by 0.04 × 10²¹ V/m² where it is small.", "The gradients are those of the magnetic state, whose order, uneven filling of the orbitals or slight distortion can give a site a gradient or an asymmetry that the structure's symmetry forbids. Where it makes a site's atoms differ, the largest is given. Vzz runs from −2.15 to −1.95 at Ti1, from +1.91 to +2.25 at Ti2 and from −1.98 to −1.87 at Ti5. An NQR line leaves out the hyperfine field of that order, which would split it.", "Where the asymmetry is near 1, Vzz's sign and axis say little.", "The remaining notes are on the crystal's structure and ground state.", "In its magnetic order, a distortion shifts atoms by up to 0.02 Å, which is averaged out in the structure that is given."]}, "run_times": {"this_property": ["r²SCAN single point with electric field gradients (32 atoms, 192 k-points, spin-polarised): 3.4 min on 16 vCPUs (Intel Xeon).", "r²SCAN single point with electric field gradients on a coarser k-mesh as a check (32 atoms, 108 k-points, spin-polarised): 1.8 min on 16 vCPUs (Intel Xeon).", "r²SCAN single point (32 atoms, 150 k-points, spin-polarised): 3.3 min on 16 vCPUs (AMD EPYC).", "Together these used 2.2 vCPU-hours."]}}